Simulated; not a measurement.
{"formula": "Mg6RhBi2", "space_group": "Immm", "property": "plasma frequency and Fermi velocity", "method": {"name": "r²SCAN+rVV10", "program": "The DFT code and BoltzTraP2 26.3.1", "known_error": "In our tests on 28 metals, its plasma frequencies missed the measured ones by 13% in the median and were mostly too high, most of all in the magnets Fe and FeSn, at 1.7 and 2.6 times the measured."}, "notes": ["BoltzTraP2 interpolated the bands from 408 irreducible k-points. The sums over the Fermi surface are at 300 K, without spin–orbit coupling. The plasma frequency is Drude's, unscreened. All electrons are taken to have one mean free path λ, which isn't calculated. Correlations that make electrons heavier are left out."], "caution": "The crystal's structure or ground state is in some doubt; see the notes after the results.", "values": {"plasma_frequency_eV": 3.0, "rms_fermi_velocity_1e5_m_per_s": 5.52, "resistivity_times_mean_free_path_1e-16_ohm_m2": 32.8, "lowest_plasma_frequency_eV": 2.74, "highest_plasma_frequency_eV": 3.16, "resistivity_times_mean_free_path_along_best_axis_1e-16_ohm_m2": 28.7, "resistivity_times_mean_free_path_along_worst_axis_1e-16_ohm_m2": 39.8}, "structure": {"cell": {"a": 4.614, "b": 6.989, "c": 13.948}, "sites": [["Mg", "4g", 0, 0.2055, 0], ["Mg", "8l", 0, 0.2661, 0.3564], ["Rh", "2b", 0, 0.5, 0.5], ["Bi", "4j", 0.5, 0, 0.325]], "relaxed_in": "r²SCAN+rVV10", "starting_structure": "a calculated one from the Alexandria database"}, "ground_state": {"method": "r²SCAN+rVV10", "program": "dft", "energy_above_hull_meV_per_atom": 61, "magnetic_order": "none"}, "notes_on_the_results": {"notes": ["The plasma frequency is 3.16 eV along b, 3.09 along a and 2.74 along c, with a root mean square of 3.00. On their own k-mesh, these sums have 0.28 states per eV and atom at the Fermi level.", "The resistivity times λ is 28.7 × 10⁻¹⁶ Ω m² along a, 31.9 along b and 39.8 along c, with a harmonic mean of 32.8.", "The remaining notes are on the crystal's structure and ground state.", "Another structure of this formula, one from Alexandria in space group P-62m, lies 40 meV per atom below the crystal."]}, "run_times": {"this_property": ["r²SCAN+rVV10 single point with band energies, 5 runs (9 atoms, 192 k-points): from 7 s (bands at 65 k-points) to 17 s (bands at 320 k-points) on 16 vCPUs (AMD EPYC), summing to 58 s.", "BoltzTraP2, band interpolation and Boltzmann transport, 3 runs (9 atoms, 3 bands): from 4 s (65 irreducible k-points) to 6 s (159 irreducible k-points) on 4 vCPUs (Intel Xeon), summing to 15 s.", "Together these used 16 vCPU-minutes."]}}